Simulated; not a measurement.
{"formula": "La4Co2Sn5", "space_group": "C2/m", "property": "altermagnetism and spin splitting", "method": {"name": "r²SCAN", "program": "dft", "known_error": "Its classing of a given order agreed with a second analysis for all 137 antiferromagnets in our tests, so it is as sure as the calculated order and structure."}, "notes": ["The values leave out spin–orbit coupling.", "The remaining notes are on the crystal's structure and ground state.", "r²SCAN puts the magnetic metals Cr, Fe and Co too low in energy beside many of their compounds, so one that has been made can seem unstable, most of all where that element is among its competing phases.", "r²SCAN can give a metal moments that are too large, or that the real one lacks, and can choose the wrong order."], "values": {"is_altermagnet": false, "largest_spin_moment_within_a_sphere_μB": 1.67}, "structure": {"cell": {"a": 14.589, "b": 4.675, "c": 11.191, "beta": 129.34}, "sites": [["La", "4i", 0.0647, 0, 0.725], ["La", "4i", 0.3338, 0, 0.7193], ["Co", "4i", 0.2272, 0, 0.1432], ["Sn", "2a", 0, 0, 0], ["Sn", "4i", 0.3484, 0, 0.0237], ["Sn", "4i", 0.3752, 0, 0.4464]], "relaxed_in": "r²SCAN", "starting_structure": "a calculated one from the Materials Project"}, "ground_state": {"method": "r²SCAN", "program": "dft", "energy_above_hull_meV_per_atom": 52, "magnetic_order": "antiferromagnetic"}, "notes_on_the_results": {"notes": ["In the calculated order, spins are parallel out to 5.22 Å, and opposed in all of the Co–Co pairs at 6.82 Å and in none at 7.01 Å. The real crystal's pattern can be another.", "It isn't an altermagnet, since a translation takes one spin's atoms to the other's, which makes the two spins' bands the same at every k-point. None of the orders that were searched is one."]}}